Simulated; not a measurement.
{"formula": "Y2Cu3InGa4", "space_group": "P-4m2", "property": "optical response and colour of a metal", "method": {"name": "r²SCAN", "program": "dft", "known_error": "In our tests on 21 metals, its reflectance near 633 nm missed the measured one by 4 percentage points in the median, but by 19 to 28 in copper, TiN and AuAl₂, and in an earlier test by 38 in VN."}, "notes": ["The spectrum is that of independent particles, without local fields or spin–orbit coupling. The free electrons' damping isn't calculated, but taken as 0.1 eV. The transitions between bands are smeared by 0.1 eV, and their lifetimes, which would smooth peaks and dips, are left out.", "A reflectance is a flat surface's at normal incidence, and the colour is that of its mirror reflection in daylight. They and ε are means over polarisations. The film is free-standing and has that mean ε, and the sunlight is AM1.5G. The sphere is far smaller than the wavelength, and a value for a range is a mean over photon energy.", "r²SCAN puts the filled d bands of Cu too high, so any transitions from them begin too low, in a true metal by some tenths of an eV.", "The lowest plasmon is taken as the first energy at which ε₁ rises through zero with an ε₂ under 2, or under 5 if that zero is sharp. The strongest peak of energy loss can lie far higher. Over 8 eV ε₁ often grazes zero, so the plasmon can be many eV wide, and another zero could have counted. Its energy hasn't been tested against measurement."], "structure": {"cell": {"a": 4.109, "c": 10.603}, "sites": [["Y", "2g", 0, 0.5, 0.2645], ["Cu", "1a", 0, 0, 0], ["Cu", "2g", 0, 0.5, 0.6255], ["In", "1b", 0.5, 0.5, 0], ["Ga", "1c", 0.5, 0.5, 0.5], ["Ga", "1d", 0, 0, 0.5], ["Ga", "2g", 0, 0.5, 0.8446]], "relaxed_in": "r²SCAN", "starting_structure": "a calculated one from the Alexandria database"}, "values": {"unscreened_plasma_energy_of_free_electrons_eV": 5.26, "least_unscreened_plasma_energy_over_polarisations_eV": 4.46, "polarisation_of_plasmon_and_onset": "across c", "lowest_plasmon_eV": 13.75, "interband_onset_eV": null, "reflectance_percent": {"450 nm": 49, "550 nm": 52, "633 nm": 50, "650 nm": 50}, "permittivity_at_633_nm": {"ε1": 0.91, "ε2": 17}, "interband_ε2": {"0.5 eV": 68, "0.75 eV": 34, "1 eV": 20, "1.25 eV": 19, "1.5 eV": 18, "2 eV": 17, "3 eV": 13, "5 eV": 7.5}, "colour_CIELAB": {"L*": 77, "a*": 0, "b*": 2, "C*": 2}, "sunlight_absorbed_by_an_opaque_piece_percent": 40, "daylight_through_a_10_nm_film_percent": 27, "width_of_hyperbolic_range_eV": 0.0, "absorption_of_a_small_sphere_in_water_um2_per_um3": {"400 to 700 nm": 17, "700 to 1350 nm": 6.9}, "mean_interband_ε2_from_800_to_2500_nm": 28}, "ground_state": {"method": "r²SCAN", "program": "dft", "energy_above_hull_meV_per_atom": 22, "magnetic_order": "none"}, "notes_on_the_results": {"notes": ["The free electrons' plasma energy is 5.26 eV (5.6 across c and 4.5 along c). The plasmon is given for light polarised across c, where the crystal conducts best. That polarisation's ε₁ first rises through zero at 1.83 eV, but with an ε₂ of 16 that is too damped to count as a plasmon. The lowest zero that is sharp, or has little loss, is the plasmon at 13.75 eV.", "For light polarised across c, the ε₂ of the transitions between bands is already over 1 at 0.3 eV, the lowest energy that is looked at, so no onset is given. A clear window, in which it stays under 1 just above the plasmon, is looked for only where the plasmon lies under 5 eV.", "At 633 nm, by axis, ε is 2.1 + 18i across c and −1.5 + 16i along c. Depending on the polarisation, it reflects 50% across c and 52% along c, a contrast of 2 points.", "The absorption of a small sphere of it in water has no strong, clear peak between 0.5 and 5 eV, but rises to 70 μm² per μm³ by 5 eV. The sphere's plasmon needs ε₁ near −3.5 and a small ε₂.", "From 2.23 eV to 2.75 eV, ε₁ is negative for one polarisation and positive for another, and that is the widest of several such stretches. But to count as hyperbolic it has to be larger in size than ε₂ in both, and no such range is 0.05 eV wide. Within that stretch it comes nearest at 2.39 eV, where ε is −1.1 + 16i across c and 0.95 + 15i along c."]}, "run_times": {"this_property": ["r²SCAN single point with independent-particle optics (10 atoms, 324 k-points, 162-point k-mesh for the optics, 137 bands, k·p interpolation between the k-points): 1.7 min on 4 vCPUs (AMD EPYC)."]}}